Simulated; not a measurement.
{"formula": "Sr4LaCo5O15", "space_group": "C2", "property": "relaxed structure and formation energy", "method": {"name": "r²SCAN+U (U = 2.3 eV on Co)", "program": "dft", "known_error": "On oxides and halides with a U in our tests, it missed measured formation enthalpies by 0.03 eV per atom and volumes by 1% on average. Its competing phases and elements may have used one too. Put on one zero, their energies agreed within 0.13 meV per atom in nine of ten, but about one magnetic run in fifty ended in another state."}, "notes": ["A learned potential took the relaxation's first steps, and DFT finished it. No distortion of lower symmetry was looked for, except any that an order of spins or orbitals brings, so the crystal may be unstable against one.", "The hull is built from a list of measured and predicted phases of these elements, in the same method. Most of those were relaxed by a learned potential and then loosely by DFT, which in a few left the potential's cell as it was.", "The energies of the metals with a U, and of O₂, F₂ and Cl₂, each have a shift that is fitted to measured formation enthalpies.", "A label such as Sr1 counts that element's sites, in the structure's order.", "The formation energy is relative to fcc Sr (ferromagnetic in r²SCAN, unlike the real metal; the moments lower that metal by about 8 meV per Sr atom), double hcp La, Co's fitted energy and O₂'s fitted energy.", "r²SCAN+U can choose the wrong magnetic order, or give one to a crystal that really has none.", "With a U, an order of the d orbitals can distort a crystal far more than it really does."], "caution": "Some of these results are doubtful; see the notes after them.", "structure": {"cell": {"a": 16.251, "b": 5.473, "c": 6.669, "beta": 105.31}, "sites": [["Sr", "4c", 0.0981, 0, 0.4041], ["Sr", "4c", 0.1987, 0.4994, 0.8022], ["La", "2a", 0, 0.4963, 0], ["Co", "2b", 0, 0.5002, 0.5], ["Co", "4c", 0.1009, 0.9986, 0.9015], ["Co", "4c", 0.2006, 0.4981, 0.3028], ["O", "2a", 0, 0.9883, 0], ["O", "4c", 0.0473, 0.2517, 0.7087], ["O", "4c", 0.0488, 0.7419, 0.7133], ["O", "4c", 0.0941, 0.502, 0.4126], ["O", "4c", 0.142, 0.2516, 0.1037], ["O", "4c", 0.1484, 0.7347, 0.1155], ["O", "4c", 0.1977, 0.9955, 0.8178], ["O", "4c", 0.248, 0.2733, 0.4957]], "relaxed_in": "r²SCAN+U (U = 2.3 eV on Co)", "before_relaxation": {"source": "a calculated one from the Materials Project", "space_group": "C2/m", "cell": {"a": 16.515, "b": 5.458, "c": 6.709, "beta": 106.04}, "sites": [["Sr", "4i", 0.2002, 0, 0.8022], ["Sr", "4i", 0.4004, 0, 0.5999], ["La", "2a", 0, 0, 0], ["Co", "2c", 0, 0, 0.5], ["Co", "4i", 0.2018, 0, 0.3003], ["Co", "4i", 0.3994, 0, 0.0999], ["O", "2b", 0, 0.5, 0], ["O", "4f", 0.25, 0.25, 0.5], ["O", "4i", 0.0941, 0, 0.4008], ["O", "4i", 0.2996, 0, 0.1937], ["O", "8j", 0.0506, 0.2484, 0.7127], ["O", "8j", 0.1455, 0.2456, 0.1019]]}}, "values": {"formation_energy_eV_per_atom": -2.025, "energy_above_hull_meV_per_atom": 46, "band_gap_eV": 0.0, "states_at_fermi_level_per_eV_per_atom": 0.13, "unenhanced_sommerfeld_coefficient_mJ_per_K2_per_mol_of_atoms": 0.31, "density_g_per_cm3": 5.94, "volume_Å3_per_atom": 11.44, "magnetic_order": "antiferromagnetic", "kind_of_order_is_decided_in_this_method": false, "net_moment_μB_per_formula_unit": 0.0, "dimensions_of_bonding": 3, "is_polar": true, "nearest_neighbours_Å": {"Co–O": 1.77, "La–O": 2.6, "Sr–O": 2.65}, "neighbours": {"Sr1 and Sr2": "12 O at 2.65 to 2.85 Å [SrO₁₂ cuboctahedron]", "La": "12 O at 2.60 to 2.78 Å [LaO₁₂ cuboctahedron]", "Co1": "6 O (2 at 1.77 and 4 at 1.95 Å) [CoO₆ octahedron, uneven bonds, angles 87 to 95°]", "Co2": "6 O at 1.80 to 2.03 Å [CoO₆ octahedron, uneven bonds, angles 86 to 94°]", "Co3": "6 O at 1.80 to 2.05 Å [CoO₆ octahedron, uneven bonds, angles 87 to 93°]", "O1": "2 Co at 1.92 Å (177° apart), 2 La at 2.69 and 2.78 Å and 2 Sr at 2.75 Å", "O2, O3, O5 and O6": "2 Co at 1.84 to 2.03 Å (171 to 175° apart), 1 La at 2.60 to 2.67 Å and 3 Sr at 2.67 to 2.85 Å", "O4": "2 Co at 1.77 and 2.05 Å (178° apart), 3 Sr (1 at 2.70, 1 at 2.73 and 1 at 2.75 Å) and 1 La at 2.77 Å", "O7 and O8": "2 Co (1 at 1.80 and 1 at 2.02 to 2.04 Å) (175 to 176° apart) and 4 Sr at 2.65 to 2.81 Å"}, "shortest_distances_of_other_pairs_Å": {"Sr–Co": 3.31, "La–Co": 3.33, "Sr–Sr": 3.74, "Sr–La": 3.8, "Co–Co": 3.82}, "lowest_mixture_of_other_formulas": [{"formula": "Sr6Co5O15", "space_group": "R3", "share_of_atoms": 0.473, "formation_energy_eV_per_atom": -2.112, "structure_is_from": "the Materials Project"}, {"formula": "SrCo3O6", "space_group": "C2", "share_of_atoms": 0.364, "formation_energy_eV_per_atom": -1.619, "structure_is_by_analogy": true}, {"formula": "La2O2(O2)", "space_group": "C2/m", "share_of_atoms": 0.12, "formation_energy_eV_per_atom": -3.24, "structure_is_by_analogy": true}, {"formula": "SrO2", "space_group": "C2/c", "share_of_atoms": 0.044, "formation_energy_eV_per_atom": -2.196, "structure_is_from": "OQMD"}], "energy_above_that_mixture_meV_per_atom": 46}, "notes_on_the_results": {"notes": ["The states at the Fermi level are averaged over about 0.1 eV. Its bands overlap so little that this average may be what gives it most of them, so they and the Sommerfeld coefficient are only rough.", "The crystal's relaxation began in space group C2/m with 25 atoms in the primitive cell, and didn't keep that symmetry.", "Through its 12 O, Sr1 shares faces with 4 Sr, 2 La and 8 Co, and corners with 10 Sr and 2 La. Through its 12 O, Sr2 shares faces with 5 Sr, 1 La and 8 Co, and corners with 9 Sr and 3 La. Through its 12 O, La shares faces with 6 Sr and 8 Co, and corners with 10 Sr and 2 La. Through their 6 O, Co1 and Co2 each share faces with 6 Sr and 2 La, and corners with 6 Co (Co–O–Co 171 to 178°). Through its 6 O, Co3 shares faces with 7 Sr and 1 La, and corners with 6 Co (Co–O–Co 171 to 178°).", "The SrO₂ in the mixture lies 9 meV per atom below a measured form, which is in space group I4/mmm (COD 1010114).", "No other structure of this formula was found to lie lower.", "The magnetic order is undecided, since the lowest states are too close to rank with confidence.", "Occupations of the d shells' natural orbitals, out of 1 for each spin, with U = 2.3 eV on Co: Co1, majority 1.00 × 3, 0.87, 0.78 and minority 1.00, 0.44, 0.32, 0.30, 0.26; Co3, majority 1.00 × 3, 0.96, 0.88 and minority 0.99, 0.43, 0.24 × 2, 0.22; Co2, majority 1.00 × 3, 0.91, 0.87 and minority 0.99, 0.45, 0.26, 0.24, 0.23.", "The electrons with a U may settle in several states, and this is the lowest that a search found in this cell. The orbitals with a U have less symmetry than the starting structure, and the atoms were free to follow.", "It has no gap, as the valence and conduction bands overlap, by at least 0.10 eV.", "The crystal comes out as a metal with its U, which suits insulators: a U favours moments, and an order of charges or orbitals that would open a gap can be missed."]}, "run_times": {"relaxation_and_ground_state": ["The learned potential PET-OMat, first guess at the structure, which DFT may not use (25 atoms): 13 s on 4 vCPUs (AMD EPYC).", "r²SCAN+U single point, 13 runs (25 atoms, 36 k-points, spin-polarised): 63 s to 4.0 min each on 4 vCPUs (AMD EPYC), summing to 24 min.", "r²SCAN+U single point, 54 runs: from 12 s (25 atoms, 100 k-points, light settings) to 6.2 min (25 atoms, 360 k-points, spin-polarised) on 16 vCPUs (AMD EPYC), summing to 75 min.", "r²SCAN+U search for the lowest filling of the orbitals, 3 runs (25 atoms, 9 k-points, spin-polarised, light settings): 6.8 to 12 min each on 4 vCPUs (AMD EPYC), summing to 30 min.", "r²SCAN+U search for the lowest filling of the orbitals (50 atoms, 9 k-points, spin-polarised, light settings): 67 s on 16 vCPUs (AMD EPYC).", "r²SCAN+U relaxation, 21 runs (spin-polarised): from 90 s (25 atoms, 144 k-points, 2 steps) to 22 min (50 atoms, 80 k-points, 18 steps) on 16 vCPUs (AMD EPYC), summing to 2.3 h.", "r²SCAN+U single point with band energies, 3 runs (50 atoms, 180 k-points, spin-polarised): from 3.5 min (bands at 33 k-points) to 8.1 min (bands at 137 k-points) on 16 vCPUs (AMD EPYC), summing to 17 min.", "Together these used 66 vCPU-hours."]}}